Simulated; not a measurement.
{"formula": "Mg2Ge3O8", "space_group": "C2/m", "property": "elastic stiffness", "method": {"name": "r²SCAN, from the stresses under strains of about 1% with the atoms relaxed, at 0 K", "program": "dft", "known_error": "In our tests of r²SCAN on semiconductors and insulators without moments, the bulk modulus was typically 6% from the measured one (167 crystals), and the shear modulus 4%, mostly too high (57)."}, "notes": ["The constants are the independent ones, in Voigt's notation, with x along a and y in the plane of a and b.", "The first three moduli are a polycrystal's, as Hill's means of Reuss's and Voigt's bounds, and they give the sound speeds and the Debye temperature. The hydrostatic bulk modulus is a single crystal's, in the limit of zero pressure. The minimum conductivity is Cahill's estimate of what vibrations alone would carry in the same solid fully disordered, at high temperature, and isn't the crystal's.", "An elastically stable crystal can still have unstable vibrations.", "The remaining notes are on the crystal's structure and ground state.", "The gap in r²SCAN is typically 20 to 30% too narrow, by our tests."], "caution": "Some of these results are doubtful; see the notes after them.", "values": {"bulk_modulus_GPa": 162, "shear_modulus_GPa": 64.7, "young_modulus_GPa": 171, "poisson_ratio": 0.32, "elastically_stable": true, "elastic_constants_GPa": {"C11": 250, "C12": 61.1, "C13": 104, "C22": 366, "C23": 114, "C33": 307, "C44": 110, "C55": 52.2, "C66": 40.4, "C15": 34.6, "C25": -17.9, "C35": -64.5, "C46": -4.0}, "density_g_per_cm3": 4.88, "hydrostatic_bulk_modulus_GPa": 158, "bulk_modulus_bounds_GPa": [158, 165], "shear_modulus_bounds_GPa": [45.9, 83.5], "universal_anisotropy_index": 4.1, "bulk_over_shear_modulus": 2.5, "young_moduli_along_x_y_z_GPa": [132, 321, 127], "linear_compressibilities_along_x_y_z_per_TPa": [2.5, 1.74, 2.08], "longitudinal_sound_speed_km_per_s": 7.13, "transverse_sound_speed_km_per_s": 3.64, "mean_sound_speed_km_per_s": 4.08, "debye_temperature_K": 558, "minimum_lattice_thermal_conductivity_W_per_m_K": 1.7}, "structure": {"cell": {"a": 9.912, "b": 5.691, "c": 4.882, "beta": 102.67}, "sites": [["Mg", "4i", 0.2874, 0, 0.8953], ["Ge", "2a", 0, 0, 0], ["Ge", "4h", 0, 0.2603, 0.5], ["O", "4i", 0.0999, 0, 0.3728], ["O", "4i", 0.3946, 0, 0.5992], ["O", "8j", 0.1135, 0.2262, 0.8697]], "relaxed_in": "r²SCAN", "starting_structure": "a calculated one from the Alexandria database"}, "ground_state": {"method": "r²SCAN", "program": "dft", "energy_above_hull_meV_per_atom": 37, "magnetic_order": "none"}, "notes_on_the_results": {"notes": ["The crystal is so anisotropic that its polycrystal's shear modulus, and what follows from that, is only a rough guide."]}, "run_times": {"this_property": ["r²SCAN relaxation in a fixed cell for the elastic constants, 9 runs (13 atoms, 150 k-points): from 6 s (2 steps) to 17 s (5 steps) on 16 vCPUs (AMD EPYC), summing to 1.7 min."]}}